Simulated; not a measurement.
{"formula": "PdCuAu6", "space_group": "P4/mmm", "property": "optical response and colour of a metal", "method": {"name": "r²SCAN", "program": "dft", "known_error": "In our tests on 21 metals, its reflectance near 633 nm missed the measured one by 4 percentage points in the median, but by 19 to 28 in copper, TiN and AuAl₂, and in an earlier test by 38 in VN."}, "notes": ["The spectrum is that of independent particles, without local fields or spin–orbit coupling. The free electrons' damping isn't calculated, but taken as 0.1 eV. The transitions between bands are smeared by 0.1 eV, and their lifetimes, which would smooth peaks and dips, are left out.", "A reflectance is a flat surface's at normal incidence, and the colour is that of its mirror reflection in daylight. They and ε are means over polarisations. The film is free-standing and has that mean ε, and the sunlight is AM1.5G. The sphere is far smaller than the wavelength, and a value for a range is a mean over photon energy.", "r²SCAN puts the filled d bands of Au too high, so any transitions from them begin too low, in a true metal by some tenths of an eV.", "The lowest plasmon is taken as the first energy at which ε₁ rises through zero with an ε₂ under 2, or under 5 if that zero is sharp. The strongest peak of energy loss can lie far higher. Over 8 eV ε₁ often grazes zero, so the plasmon can be many eV wide, and another zero could have counted. Its energy hasn't been tested against measurement."], "values": {"unscreened_plasma_energy_of_free_electrons_eV": 7.38, "polarisation_of_plasmon_and_onset": "none, as they are those of the mean ε", "lowest_plasmon_eV": 23.67, "interband_onset_eV": null, "reflectance_percent": {"450 nm": 51, "550 nm": 56, "633 nm": 63, "650 nm": 65}, "permittivity_at_633_nm": {"ε1": -7.8, "ε2": 9.9}, "interband_ε2": {"0.5 eV": 37, "0.75 eV": 14, "1 eV": 7.5, "1.25 eV": 6.9, "1.5 eV": 9.1, "2 eV": 9.3, "3 eV": 8.7, "5 eV": 4.8}, "plasmonic_quality_−ε1/ε2_at_633_nm": 0.8, "colour_CIELAB": {"L*": 80, "a*": 4, "b*": 6, "C*": 7}, "sunlight_absorbed_by_an_opaque_piece_percent": 28, "daylight_through_a_10_nm_film_percent": 38, "width_of_hyperbolic_range_eV": 0.0, "absorption_of_a_small_sphere_in_water_um2_per_um3": {"400 to 700 nm": 25, "700 to 1350 nm": 3.8}, "mean_interband_ε2_from_800_to_2500_nm": 12}, "structure": {"cell": {"a": 4.037, "c": 8.089}, "sites": [["Pd", "1a", 0, 0, 0], ["Cu", "1b", 0, 0, 0.5], ["Au", "1c", 0.5, 0.5, 0], ["Au", "1d", 0.5, 0.5, 0.5], ["Au", "4i", 0, 0.5, 0.2552]], "relaxed_in": "r²SCAN", "starting_structure": "a calculated one from the Alexandria database"}, "ground_state": {"method": "r²SCAN", "program": "dft", "energy_above_hull_meV_per_atom": 9, "magnetic_order": "none"}, "notes_on_the_results": {"notes": ["The mean ε₁ first rises through zero at 5.44 eV, but with an ε₂ of 4.6 that is too damped to count as a plasmon. With such a loss a zero counts only if its width is under a fifth of its energy, and this one's width is more than that energy. The lowest zero that is sharp, or has little loss, is the plasmon at 23.67 eV.", "Up to 8 eV, the mean ε₂ of the transitions between bands has a local peak of 10 at 2.6 eV. It is already over 1 at 0.3 eV, the lowest energy that is looked at, so no onset is given. A clear window, in which it stays under 1 just above the plasmon, is looked for only where the plasmon lies under 5 eV.", "The absorption of a small sphere of it in water has no strong, clear peak between 0.5 and 5 eV, but rises to 79 μm² per μm³ by 5 eV. The sphere's plasmon needs ε₁ near −3.5 and a small ε₂.", "From 5.34 eV to 5.52 eV, ε₁ is negative for one polarisation and positive for another. But to count as hyperbolic it has to be larger in size than ε₂ in both, and no such range is 0.05 eV wide. Within that stretch it comes nearest at 5.48 eV, where ε is 0.12 + 4.6i across c and −0.11 + 4.4i along c."]}, "run_times": {"this_property": ["r²SCAN single point with independent-particle optics (8 atoms, 486 k-points, 122 bands, k·p interpolation between the k-points): 70 s on 4 vCPUs (AMD EPYC)."]}}